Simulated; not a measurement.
{"film": "amorphous In–Ga oxide (In:Ga = 1:1)", "defect": "one added H", "method": "Plane-wave PAW DFT in VASP 6.6.1, with the potentials In_d, Ga_d_GW, Zn, O and H, at 450 eV, in a periodic amorphous cell of about 72 metal atoms, made self-consistent at the one k-point (¼, ¼, ¼). Each run begins with a rough one in PBEsol, which in a charged cell gives a BRMIX warning, as it starts from neutral atoms. Every run is a single point at a structure that r²SCAN relaxed in our DFT code, in a cell that a learned potential had quenched. A defect's structure is a minimum from a search about one site. It needn't be the lowest there, nor its charge the stable one. The cell has one defect for about 100 O, and a uniform background cancels any charge. Its O are matched to the perfect film's by the least movement, which also names any vacant site, and a distance from the defect is from the nearest of that site and its H. r²SCAN and LAK are meta-GGAs, and HSE06 is a screened hybrid. A quadrupole coupling, as NMR sees it, is C_Q = eQV_zz/h, where V_zz is the largest principal value in size of the electric field gradient at the nucleus, with the atoms at rest and no spin. η is that tensor's asymmetry, from 0 to 1, and near 1 the sign of C_Q means little. Q is 2.85783 for ²H, −25.58 for ¹⁷O, 772 for ¹¹⁵In, 107 for ⁷¹Ga and 122 for ⁶⁷Zn, in mb (Pyykkö, Mol. Phys. 116, 1328, 2018), the last good to 8%. The cores are frozen, so their polarisation is left out. The atoms described are any H, any hydroxyl's O, the nearest metal to any H on metal and, where electrons are trapped, the nearby metal or pair of metals whose spheres gain most s electrons in r²SCAN. Beside an H, those must also match the metals that hold the electrons in our DFT code. If that leaves no O or no metal, the most changed one is added, which is that within 4 Å whose 1s level the defect moves most, up or down. In, Ga and Zn count as bonded to O within 2.65, 2.35 and 2.5 Å, and to H within 2.45, 2.2 and 2.25, and H to O within 1.3.", "film's_making": "The film is modelled by 8 cubic, periodic and stoichiometric cells of 180 atoms, with no surface and no hydrogen of their own. A learned potential cooled each from a melt, at 10 K/ps from 1,900 to 700 K, at no pressure. r²SCAN relaxed the cells to zero pressure, though a cube keeps a shear stress of about 1 GPa, and aged them: it put a vacancy (neutral, and +2) or a proton at each O, or a hydride beside each metal atom, relaxed, undid that and relaxed again, and kept any form that was over 0.04 eV lower with no O–O or metal–metal bond. A wider search can still find lower ones. A sputtered or ALD film isn't made so, and its structure may differ.", "known_errors": "Against PySCF's r²SCAN with all electrons in 11 small molecules, the gradients at In, Ga and Zn were on average 10 to 12% too small with the usual potentials, and 2 to 4% with semicore ones, which free the next s and p shells. With either they were about 4% too small at O, and 3% too large at H. In four cells of amorphous InGaZnO₄, semicore potentials raised In's by 10%, Ga's by 9% and Zn's by 4%. No value here is corrected for that. In five defects' cells with the usual potentials, a cutoff of 600 eV or four k-points moved an element's in r²SCAN by under 1% on average. No larger cell was tried, and no second code has repeated a film.", "lab_check": "Against seven measured couplings of Zn, Ga and O in crystalline oxides and hydroxides, r²SCAN's median miss was 20%, which misses our bar of 15%, LAK's 20% and HSE06's 18%. r²SCAN's were 20 to 26% too small at three Ga, 43% at the one Zn, and up to 17% too large at three O. With semicore potentials, which we tried afterwards, its median miss was 18%. We found none at In or H, or in a film.", "series": "Quadrupole couplings: added H atoms in amorphous In–Ga oxide (In:Ga = 1:1)", "cell": {"name": "cell 2, site 102", "atoms_with_no_defect": "In36 Ga36 O108", "side_Å": 13.21, "film's_density_g/cm³": 6.02}, "charge": "−1", "hydrogen_is": "a hydroxyl", "atoms_within_4_Å_of_the_defect_or_described_below,_by_their_numbers_in_this_cell,_xyz_in_Å": "H 180: 0.00 0.00 0.00; O 83: 0.82 -0.35 0.48; O 122: -1.26 0.49 -0.73; Ga 48: 0.03 -0.91 2.14; In 22: 1.35 -1.89 -1.00; O 110: -1.61 -1.57 1.27; O 74: -0.69 0.87 2.40; In 25: -0.26 0.74 -2.59; In 17: -1.82 1.89 0.69; O 152: 1.70 -0.11 -2.14; In 33: -2.45 -1.29 -0.71; O 81: 0.00 2.87 0.56; In 8: 1.29 1.87 1.87; O 102: -1.07 -1.22 -2.76; O 143: 1.93 -0.04 2.73; In 5: -0.39 -3.61 0.61; O 125: 0.29 2.88 -2.35; O 86: 3.12 2.10 0.87", "about_this_form": ["The perfect film here is a lower form of the cell, to which the search for this defect led.", "Its H is bonded as at charge +1, and metals nearby trap the two further electrons. Except in Ga-rich films with no In, such forms nearly always lie over their site's form at +1 in HSE06, even with the Fermi level at the conduction edge."], "nuclei": [{"nucleus": "²H of atom 180", "is": "a hydroxyl's H", "neighbours_(and_how_many_O_each_metal_has)": "nearest O at 1.013 and 1.54 Å; its O has Ga at 1.92 Å (5 O), In at 2.21 Å (4 O), In at 2.65 Å (7 O)", "C_Q_MHz": {"r²SCAN": 0.159, "LAK": 0.154, "HSE06": 0.159}, "η": {"r²SCAN": 0.11, "LAK": 0.12, "HSE06": 0.11}}, {"nucleus": "¹⁷O of atom 83", "is": "a hydroxyl's O", "neighbours_(and_how_many_O_each_metal_has)": "Ga at 1.92 Å (5 O), In at 2.21 Å (4 O), In at 2.65 Å (7 O); H at 1.013 Å", "from_the_defect_Å": 1.01, "in_the_perfect_film": "Ga at 1.94 Å (5 O), In at 2.04 Å (4 O), In at 2.11 Å (5 O)", "moved_from_there_Å": 1.82, "in_the_perfect_film_in_r²SCAN": {"C_Q_MHz": 5.21, "η": 0.25}, "C_Q_MHz": {"r²SCAN": 3.44, "LAK": -3.64, "HSE06": 3.57}, "η": {"r²SCAN": 0.92, "LAK": 0.89, "HSE06": 0.88}}, {"nucleus": "¹¹⁵In of atom 5", "is": "a metal with a share of the trapped electrons", "neighbours": "O at 2.11, 2.19, 2.30 and 2.46 Å; nearest metal In at 2.93 Å", "from_the_defect_Å": 3.68, "in_the_perfect_film": "O at 2.05, 2.11, 2.15, 2.18 and 2.27 Å; nearest metal Ga at 3.00 Å", "moved_from_there_Å": 0.33, "s_electrons_gained_in_r²SCAN": 0.16, "in_the_perfect_film_in_r²SCAN": {"C_Q_MHz": 208, "η": 0.74}, "C_Q_MHz": {"r²SCAN": -310, "LAK": -324, "HSE06": -333}, "η": {"r²SCAN": 0.7, "LAK": 0.64, "HSE06": 0.69}}, {"nucleus": "¹¹⁵In of atom 22", "is": "a metal with a share of the trapped electrons", "neighbours": "O at 2.08, 2.14, 2.19 and 2.21 Å; nearest metal In at 2.93 Å", "from_the_defect_Å": 2.53, "in_the_perfect_film": "O at 2.04, 2.04, 2.07 and 2.09 Å; nearest metal Ga at 3.24 Å", "moved_from_there_Å": 0.32, "s_electrons_gained_in_r²SCAN": 0.05, "in_the_perfect_film_in_r²SCAN": {"C_Q_MHz": 253, "η": 0.41}, "C_Q_MHz": {"r²SCAN": 247, "LAK": 251, "HSE06": 262}, "η": {"r²SCAN": 0.17, "LAK": 0.1, "HSE06": 0.15}}], "other_atoms_within_4_Å": {"columns": "the atom (and its neighbours), its distance from the defect in Å, C_Q in MHz in the perfect film in r²SCAN, the same here in r²SCAN, LAK and HSE06, and η here in r²SCAN", "rows": ["O 122 (In3) 1.54 4.07 3.72 3.42 4.00 0.66", "Ga 48 (5 O) 2.33 11.8 -16.8 -17.0 -17.5 0.44", "O 110 (In3Ga) 2.59 3.57 4.67 4.41 4.81 0.41", "O 74 (In3Ga) 2.64 -2.89 -2.78 -2.77 -2.77 0.40", "In 25 (6 O) 2.71 -269 -234 -233 -247 0.57", "In 17 (5 O) 2.71 -176 -194 -191 -205 0.88", "O 152 (In2Ga) 2.74 5.67 5.66 5.24 5.93 0.81", "In 33 (6 O) 2.85 -161 -171 -171 -180 0.95", "O 81 (In2Ga) 2.93 5.59 5.74 5.32 5.98 0.27", "In 8 (7 O, was 6 O) 2.94 190 239 238 250 0.17", "O 102 (In3Ga) 3.20 4.04 3.86 3.66 3.96 0.38", "O 143 (In2Ga2) 3.35 1.85 -2.39 -2.31 -2.47 0.20", "O 125 (In2Ga2) 3.72 2.56 2.34 2.19 2.38 0.56", "O 86 (In2Ga) 3.86 5.30 5.26 4.78 5.54 0.54"]}, "run_times": ["r²SCAN ground state, with core levels and field gradients, in VASP, 2 runs (180 to 181 atoms): 596 to 786 s each on 16 vCPUs (AMD EPYC, Intel Xeon).", "LAK ground state, with core levels and field gradients, in VASP (181 atoms): 1,224 s on 16 vCPUs (Intel Xeon).", "HSE06 ground state, with core levels and field gradients, in VASP (181 atoms): 3,537 s on 16 vCPUs (AMD EPYC)."]}